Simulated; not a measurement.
{"formula": "Cu2HgSnTe2Se2", "space_group": "C2", "property": "point defect", "of": {"defect": "F on Te's site"}, "method": {"name": "HSE06 supercell at one k-point, with the atoms held where r²SCAN+rVV10 left them after a search in PBEsol, and corrected for its size", "program": "VASP 6.6.1, with our DFT code for the band gap and the permittivities, and pydefect 0.10.1 for the correction", "known_error": "Twenty donors' levels were 0.13 eV from measured ones on average, but the eight deeper than 0.1 eV were 0.3 off and the worst 1.2; those tests had no host whose gap r²SCAN closes."}, "notes": ["Charges from +1 to −1 were calculated, in a supercell of 48 atoms whose images lie 11.2 Å apart. There, at one mean-value k-point, away from Γ, VASP relaxed eleven defect structures with PBEsol, and then, with r²SCAN+rVV10, the best at each charge that the defect held. A relaxation stops, often at its first step in the second functional, once it is predicted to gain under 4 meV more in the first or 8 meV in the second, and that gain is counted. One that runs out of steps may have up to 50 meV left. The size correction (after Kumagai and Oba) uses a static permittivity of 17 to 20 by axis, from our DFT code's perturbation theory with r²SCAN. That functional gives this crystal next to no gap, so the permittivity is a rough one, from a coarse k-mesh that avoids the points of high symmetry.", "Only the nearest neighbours are listed, so longer bonds may be left out.", "The remaining notes are on the crystal's structure and ground state.", "r²SCAN+rVV10 puts Cu's and Ag's filled d levels too high, so such a compound's gap is typically 0.6 to 1.1 eV too narrow, and can close."], "caution": "Some of these results are doubtful; see the notes after them.", "values": {"host_band_gap_eV": 0.37, "stable_charges": [1, 0], "further_charges_may_be_stable": true, "transition_levels": [{"charges": "+1/0", "above_valence_band_eV": null, "below_conduction_band_eV": null}]}, "structure": {"cell": {"a": 13.254, "b": 6.028, "c": 6.018, "beta": 116.4}, "sites": [["Cu", "4c", 0.2499, 0, 0.2766], ["Hg", "2a", 0, 0.4976, 0], ["Sn", "2b", 0, 0.0284, 0.5], ["Te", "4c", 0.1451, 0.7609, 0.8873], ["Se", "4c", 0.14, 0.2514, 0.3918]], "relaxed_in": "r²SCAN+rVV10", "starting_structure": "a calculated one from the Open Quantum Materials Database"}, "ground_state": {"method": "r²SCAN+rVV10", "program": "our DFT code", "energy_above_hull_meV_per_atom": 23, "magnetic_order": "none"}, "notes_on_the_results": {"notes": ["VASP then ran HSE06 on three of the defect's structures and on the perfect cell, with the atoms held. Those are the states that were stable in r²SCAN or might become so, and the hybrid hasn't tested any other charge. The valence-band top is the perfect cell's highest level, moved by r²SCAN's step from its k-point to the true top, and the gap of 0.4 eV is HSE06's by our DFT code. Spin–orbit coupling is left out, and may narrow that gap by up to a few tenths of an eV.", "As the Fermi level rises through the gap, the defect's charge goes from +1 to 0. (+1/0) isn't settled: at a charge of 0, not every starting structure settled in the search for a distortion that traps its electron. It isn't known whether the defect can turn negative.", "Counting from the valence-band top, the study from r²SCAN+rVV10's energies, in the same gap, has (+1/0) not settled.", "At a charge of +1, it has 1 Sn at 1.97 Å, where Te had 2 Cu at 2.57 Å, 1 Sn at 2.78 Å and 1 Hg at 2.80 Å (of which 2 Cu are now 3.26 to 3.66 Å away and 1 Hg is now 3.54 Å away), and lies 0.9 Å off the site.", "In HSE06 some of the charge is in a band at a charge of 0, so that state is left out.", "These further numbers aren't settled. A state at a charge of 0 isn't counted, since some of the charge is in a band. If it is counted, then by HSE06's own states, at +1, 0 and −1, (+1/0) lies 0.89 eV inside the conduction band. The energy of so spread a hole depends on the cell. At its one k-point, the perfect crystal's highest filled level lies 0.17 eV below the valence-band top, and the hole gains up to 0.10 eV by exchange with itself.", "In r²SCAN+rVV10 the crystal's bands meet or nearly do, so its step to the valence-band top is rough."]}, "run_times": {"this_property": ["Our DFT code, r²SCAN single point, 2 runs (8 atoms): 18 s (50 k-points) and 82 s (432 k-points) on 4 vCPUs (Intel Xeon Platinum 8488C).", "Our DFT code, r²SCAN single point with band energies, 3 runs (8 atoms): from 15 s (5×5×5 k-mesh, bands at 4 k-points) to 2.2 min (200 k-points, bands at 296 k-points) on 4 vCPUs (Intel Xeon), summing to 2.8 min.", "Our DFT code, r²SCAN single point with band energies (8 atoms, 200 k-points, bands at 10 k-points): 6 s on 16 vCPUs (AMD EPYC).", "Our DFT code, HSE06 single point with band energies, 3 runs (8 atoms, 75 k-points): from 2.5 min (bands at 2 k-points) to 3.4 min (bands at 5 k-points) on 16 vCPUs (AMD EPYC), summing to 8.8 min.", "Our DFT code, HSE06 single point (8 atoms, 75 k-points): 73 s on 16 vCPUs (AMD EPYC).", "Our DFT code, r²SCAN DFPT permittivity and Born charges with their ground state (8 atoms, 42 k-points): 3.0 min on 16 vCPUs (AMD EPYC).", "Our DFT code, r²SCAN DFPT Γ-point phonons with their ground state (8 atoms, 42 k-points): 78 min on 4 vCPUs (Intel Xeon 6975P-C).", "pydefect, finite-size charge corrections, 12 runs: 2 to 3 s each on 4 vCPUs (AMD EPYC), summing to 27 s.", "Its runs, timed or not, include those on the perfect crystal, and the semilocal search for the defect's structures."]}}